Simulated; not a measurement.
{"formula": "CaLa3Pd12", "space_group": "P4/mmm", "property": "Bader charges", "method": {"name": "r²SCAN, with Bader's analysis of the density", "program": "our DFT code", "known_error": "In our tests on over 100 crystals, our DFT code's and VASP's mean charges of an element differed by 0.01 e in the median, and by about 0.3 e at most, in perchlorates, where our DFT code's match a calculation with all the electrons."}, "notes": ["A Bader charge is not an oxidation state: in a salt it's usually smaller, and in an alloy it also counts how the atoms share the space.", "Our own script averages the atoms' charges, and gives any maximum of the density on a bond between two like atoms of a non-metal or metalloid to those atoms.", "Electrons between the atoms, as in an electride, count as an atom's unless the density has a maximum there."], "values": {"mean_charges_e": {"Ca": 1.34, "La": 1.47, "Pd": -0.48}, "mean_basin_volumes_Å3": {"Ca": 11.6, "La": 18.0, "Pd": 18.8}}, "structure": {"cell": {"a": 4.185, "c": 16.63}, "sites": [["Ca", "1a", 0, 0, 0], ["La", "1b", 0, 0, 0.5], ["La", "2g", 0, 0, 0.2447], ["Pd", "1c", 0.5, 0.5, 0], ["Pd", "1d", 0.5, 0.5, 0.5], ["Pd", "2h", 0.5, 0.5, 0.2484], ["Pd", "4i", 0, 0.5, 0.1216], ["Pd", "4i", 0, 0.5, 0.3738]], "relaxed_in": "r²SCAN", "starting_structure": "a calculated one from the Alexandria database"}, "ground_state": {"method": "r²SCAN", "program": "our DFT code", "energy_above_hull_meV_per_atom": 16, "magnetic_order": "none"}, "run_times": {"this_property": ["Our DFT code, r²SCAN single point with Bader charges (16 atoms, 726 k-points): 38 s on 16 vCPUs (Intel Xeon)."]}}